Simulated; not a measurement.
{"formula": "C8H6Br2N2S", "space_group": "Pca2_1", "property": "Bader charges", "method": {"name": "r²SCAN+rVV10, with Bader's analysis of the density", "program": "our DFT code", "known_error": "In our tests on over 100 crystals, our DFT code's and VASP's mean charges of an element differed by 0.01 e in the median, and by about 0.3 e at most, in perchlorates, where our DFT code's match a calculation with all the electrons."}, "notes": ["Sites are numbered by element in the order of the structure's list, and are given only where an element's atoms differ by 0.05 e or more.", "A Bader charge is not an oxidation state: in a salt it's usually smaller, and in an alloy it also counts how the atoms share the space.", "Our own script averages the atoms' charges, and gives any maximum of the density on a bond between two like atoms of a non-metal or metalloid to those atoms.", "The remaining notes are on the crystal's structure and ground state.", "In a crystal of molecules, the gap in r²SCAN+rVV10 was typically 35 to 45% narrower than by G₀W₀ in our tests."], "structure": {"cell": {"a": 10.297, "b": 12.261, "c": 7.57}, "sites": [["C", "4a", 0.0155, 0.1567, 0], ["C", "4a", 0.0233, 0.6433, 0.3622], ["C", "4a", 0.0427, 0.0472, 0.0748], ["C", "4a", 0.0597, 0.5496, 0.273], ["C", "4a", 0.0865, 0.252, 0.059], ["C", "4a", 0.0992, 0.737, 0.3101], ["C", "4a", 0.1768, 0.2453, 0.2118], ["C", "4a", 0.194, 0.7108, 0.1877], ["H", "4a", 0.0205, 0.4684, 0.2847], ["H", "4a", 0.0375, 1.0085, 0.5514], ["H", "4a", 0.0695, 0.0473, 0.2135], ["H", "4a", 0.2335, 0.1707, 0.2198], ["H", "4a", 0.2377, 0.3173, 0.2211], ["H", "4a", 0.2626, 0.7652, 0.1257], ["N", "4a", 0.0691, 0.3489, 0.9895], ["N", "4a", 0.0749, 0.8374, 0.3781], ["S", "4a", 0.1855, 0.5765, 0.1348], ["Br", "4a", 0.0672, 0.2455, 0.4279], ["Br", "4a", 0.1937, 0.982, 0.9521]], "relaxed_in": "r²SCAN+rVV10", "starting_structure": "a measured one from the Crystallography Open Database"}, "values": {"mean_charges_e": {"C": 0.22, "H": 0.11, "N": -1.27, "S": 0.41, "Br": -0.14}, "charges_of_unlike_sites_e": {"C1": 0.65, "C2": 0.53, "C3": -0.04, "C4": -0.27, "C5": 0.65, "C6": 0.53, "C7": -0.04, "C8": -0.28}, "mean_basin_volumes_Å3": {"C": 9.5, "H": 5.9, "N": 15.6, "S": 26.5, "Br": 34.2}}, "ground_state": {"method": "r²SCAN+rVV10", "program": "our DFT code", "energy_above_hull_meV_per_atom": 337, "magnetic_order": "none"}, "notes_on_the_results": {"notes": ["The remaining notes are on the crystal's structure and ground state.", "Its volume ends 6% smaller than in the measured structure from which it began. The calculation leaves out thermal and zero-point expansion."]}, "run_times": {"this_property": ["Our DFT code, r²SCAN+rVV10 single point with Bader charges (76 atoms, 54 k-points): 84 s on 16 vCPUs (Intel Xeon)."]}}